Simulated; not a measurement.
{"formula": "Mg3As2", "space_group": "R-3c", "property": "Bader charges", "method": {"name": "r²SCAN, with Bader's analysis of the density", "program": "our DFT code", "known_error": "In our tests on over 100 crystals, our DFT code's and VASP's mean charges of an element differed by 0.01 e in the median, and by about 0.3 e at most, in perchlorates, where our DFT code's match a calculation with all the electrons."}, "notes": ["A Bader charge is not an oxidation state: in a salt it's usually smaller, and in an alloy it also counts how the atoms share the space.", "Our own script averages the atoms' charges, and gives any maximum of the density on a bond between two like atoms of a non-metal or metalloid to those atoms.", "The remaining notes are on the crystal's structure and ground state.", "The gap in r²SCAN is typically 20 to 30% too narrow, by our tests."], "caution": "The crystal's structure or ground state is in some doubt; see the notes after the results.", "values": {"mean_charges_e": {"Mg": 1.61, "As": -2.41}, "mean_basin_volumes_Å3": {"Mg": 7.2, "As": 45.6}}, "structure": {"cell": {"a": 6.82, "c": 16.783}, "sites": [["Mg", "18e", 0.277, 0, 0.25], ["As", "12c", 0, 0, 0.1326]], "relaxed_in": "r²SCAN", "starting_structure": "a calculated one from the Open Quantum Materials Database"}, "ground_state": {"method": "r²SCAN", "program": "our DFT code", "energy_above_hull_meV_per_atom": 69, "magnetic_order": "none"}, "notes_on_the_results": {"notes": ["The remaining notes are on the crystal's structure and ground state.", "The crystal lies 69 meV per atom above another structure of this formula, a measured one (COD 1011347) in space group Ia-3."]}, "run_times": {"this_property": ["Our DFT code, r²SCAN single point with Bader charges (10 atoms, 6×6×6 k-mesh): 27 s on 4 vCPUs (Intel Xeon)."]}}